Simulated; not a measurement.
{"formula": "C17H19MnO2", "space_group": "P-1", "property": "orbital make-up of the electronic states", "method": {"name": "r²SCAN+rVV10, with Löwdin's projections of the states", "program": "our DFT code", "known_error": "In our tests on 61 crystals, our DFT code and VASP agreed within 0.05 eV on a centre and 1 point on a share nine times in ten, but another choice of orbitals often changes a share by 10 to 60% of itself, and typically moves a centre by 0.1 eV, or by 0.3 for an early metal's d and 0.7 for a metal's p."}, "notes": ["Our DFT code projects the states on free atoms' orbitals, made orthogonal by Löwdin's method, and our own script averages over energy, so counts and shares are approximate.", "A shell's centre is the mean energy of the middle 80% of its filled states, over all its element's atoms, and its marks are the means around their 10% and 90% points. Its count includes its share of the bonds, so a formally empty shell has one too.", "What a shell has below the lowest energy that is counted, as in the 2s bands of N, O and F, is left out, so its count can be short.", "Energies are from the valence-band top, and states are counted down to −12 eV. A shell may have gaps between its marks, so its centre is a mean and needn't be a level. Weight in a distant band can pull a mark far out, and the centre too.", "The shares of the highest filled and the lowest empty state are means over any states that are degenerate with them. Those within 0.3 eV can differ, since a flatter band nearby can outweigh that state.", "The rest of the states lies in shells that aren't named, such as most elements' outer s, or in no orbital, as between the atoms. Most metals' empty p shells aren't projected on, so their neighbours' counts and shares take in part of that weight.", "The remaining notes are on the crystal's structure and ground state.", "In a crystal of molecules, the gap in r²SCAN+rVV10 was typically 35 to 45% narrower than by G₀W₀ in our tests."], "values": {"filled_shells": {"Mn 3d": {"electrons_per_atom": 5.8, "centre_eV": -1.46, "lower_mark_eV": -5.7, "upper_mark_eV": 0.0}, "H 1s": {"electrons_per_atom": 0.7, "centre_eV": -5.7, "lower_mark_eV": -9.8, "upper_mark_eV": -2.3}, "C 2p": {"electrons_per_atom": 2.8, "centre_eV": -5.0, "lower_mark_eV": -9.2, "upper_mark_eV": -1.8}, "O 2p": {"electrons_per_atom": 4.5, "centre_eV": -6.06, "lower_mark_eV": -8.8, "upper_mark_eV": -2.8}}, "shares_within_0.3_eV_of_the_valence_band_top_percent": {"Mn 3d": 67, "C 2p": 17, "O 2p": 11, "H 1s": 2, "the rest": 2}, "shares_within_0.3_eV_of_the_conduction_band_bottom_percent": {"C 2p": 66, "Mn 3d": 26, "H 1s": 3, "O 2p": 1, "the rest": 4}, "shares_of_the_highest_filled_state_percent": {"Mn 3d": 66, "C 2p": 18, "O 2p": 12, "H 1s": 2, "the rest": 2}, "shares_of_the_lowest_empty_state_percent": {"C 2p": 65, "Mn 3d": 26, "H 1s": 3, "O 2p": 1, "the rest": 5}}, "structure": {"cell": {"a": 6.644, "b": 9.38, "c": 12.054, "alpha": 104.13, "beta": 102.88, "gamma": 104.85}, "sites": [["Mn", "2i", 0.1014, 0.1086, 0.2874], ["H", "2i", -0.0122, 0.3098, 0.054], ["H", "2i", 0.0191, 0.614, 0.7354], ["H", "2i", 0.0395, 0.2007, 0.8814], ["H", "2i", 0.027, 0.5105, 0.1102], ["H", "2i", 0.0996, 0.176, 0.665], ["H", "2i", 0.2081, 0.6601, 0.3254], ["H", "2i", 0.2302, 0.4832, 0.6911], ["H", "2i", 0.2654, 0.0307, 0.5018], ["H", "2i", 0.2963, 0.4636, 0.0004], ["H", "2i", 0.314, 0.5731, 0.4279], ["H", "2i", 0.3207, 0.2202, 0.0449], ["H", "2i", 0.3637, 0.9864, 0.1513], ["H", "2i", 0.3581, 0.5103, 0.5815], ["H", "2i", 0.3701, 0.351, 0.8377], ["H", "2i", 0.4009, 0.7095, 0.1681], ["H", "2i", 0.3862, 0.2712, 0.6266], ["H", "2i", 0.417, 0.6408, 0.9089], ["H", "2i", 0.4478, 0.8672, 0.6094], ["H", "2i", 0.4592, 0.7555, 0.7513], ["C", "2i", 0.0062, 0.2121, 0.3946], ["C", "2i", 0.0456, 0.885, 0.3181], ["C", "2i", 0.0783, 0.8721, 0.2042], ["C", "2i", 0.1025, 0.4207, 0.1181], ["C", "2i", 0.1386, 0.413, 0.2473], ["C", "2i", 0.1355, 0.9138, 0.8239], ["C", "2i", 0.2402, 0.2889, 0.2601], ["C", "2i", 0.2385, 0.9948, 0.406], ["C", "2i", 0.289, 0.574, 0.3354], ["C", "2i", 0.2923, 0.9713, 0.2216], ["C", "2i", 0.3218, 0.4599, 0.0925], ["C", "2i", 0.3913, 0.0474, 0.3469], ["C", "2i", 0.3889, 0.5087, 0.6741], ["C", "2i", 0.4243, 0.3349, 0.1082], ["C", "2i", 0.46, 0.3298, 0.2383], ["C", "2i", 0.4725, 0.6195, 0.1805], ["C", "2i", 0.5074, 0.6151, 0.3095], ["O", "2i", 0.0614, 0.7203, 0.5365], ["O", "2i", 0.2907, 0.9274, 0.8982]], "relaxed_in": "r²SCAN+rVV10", "starting_structure": "a measured one from the Crystallography Open Database"}, "ground_state": {"method": "r²SCAN+rVV10", "program": "our DFT code", "energy_above_hull_meV_per_atom": 194, "magnetic_order": "none"}, "run_times": {"this_property": ["Our DFT code, r²SCAN+rVV10 single point with density of states (78 atoms, 36 k-points, 315-point k-mesh for the density of states): 5.7 min on 16 vCPUs (Intel Xeon)."]}}